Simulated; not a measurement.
{"material": "amorphous SiO₂/largely crystalline HfO₂ with an oxide layer of W, at 3.6×10¹⁴ cations/cm²", "family": "thinner and thicker dipole layers between amorphous silica and largely crystalline hafnia", "design": {"dopant": "W", "codopant": null, "share": 50, "cations": 4}, "added_cations_1e14_per_cm2": {"W": 3.63}, "method": "Learned potentials made this structure. NEP89 quenched the two films, and PET-MAD relaxed them, and then, with every mass set to 25 u, melted the middle of the stack at 5000 K, held it at 3200 K for 4.5 ps, cooled it to 1400 K in 9 ps and then to 100 K, and relaxed it. r²SCAN at 500 eV (PAW, Γ point, dipole correction) then relaxed it for up to 12 steps, towards 0.12 eV/Å. Atoms tagged 0 stayed where the potentials put them, and those tagged 2 moved as one body. The undoped stacks' and crystalline oxides' values were calculated beforehand in the DFT code, with the same PAW files. A threshold shift is the vacuum step of a blank, which is the same stack with a layer of HfO₂, less this stack's. The blank's layer has as many cations as this one. What HSE06 adds to the blank is taken from a blank with eight. No cell was tested for whether bonds still join the silica to the hafnia.", "check_against_measurements": "At this dose the method failed its check. With La, Al and Y, mean shifts from the blank were 0.165 V off, where predicting no shift gives 0.166, though the three came out in the measured order. From the stack with no layer, which wasn't the check's zero, they were 0.05 V off. The measured values were interpolated or scaled from other doses, and the other elements and quantities are unchecked at this one. No measured shift was compared for W.", "limits": "There is no silicon channel, gate metal or fixed charge, and the layer was put at the interface by hand. The potentials have no explicit long-range electrostatics. PET-MAD's energies favour large dipoles more than r²SCAN's do, so it probably exaggerates differences between layers. The slab's free faces can set its gap. The melt's height is fixed by an assumed volume for each oxide, which the added thickness mostly repeats.", "note": "This is one small glass. Its step scatters from glass to glass by 0.6 to 1.2 V, depending on the layer, so only the mean of many is a prediction. A state's shares are as the DFT code divides it among the atoms, and another division would give other shares.", "zero_of_the_shifts": "The blank only adds HfO₂ to HfO₂, which should shift nothing, yet its vacuum step lies 0.21 ± 0.05 V from that of the stack with no layer, for an unknown cause. So the zero of these shifts is unsure by about that much, and those from the blank were mostly more negative than the measured ones. This layer's mean shift is negative from the blank and positive from the stack with no layer, so the calculation doesn't show which way it moves a threshold.", "threshold_shift_of_all_cells_V": {"mean": -0.189, "standard_error": 0.075, "cells": 126, "mean_from_the_stack_with_no_layer": 0.023}, "r2SCAN": {"vacuum_step_hafnia_less_silica_eV": -0.372, "slab_gap_eV": 2.915, "highest_filled_state_shares": {"O": 0.96, "Si": 0.0, "Hf": 0.04, "W": 0.0}, "lowest_empty_state_shares": {"O": 0.42, "Si": 0.01, "Hf": 0.04, "W": 0.54}, "threshold_shift_V": -1.05, "largest_force_left_eV_per_angstrom": 0.114, "dopants": {"W": {"effective_coordination_number": 4.31, "oxygen_bond_angstrom": 1.818, "share_of_its_oxygens_on_Si": 0.19, "share_of_its_oxygens_on_Hf": 0.5}}, "Si_O_Si_bridges": 45, "oxygens_on_one_Si": 6, "O_O_bonds": 0}, "HSE06_on_that_structure": {"vacuum_step_hafnia_less_silica_eV": -0.431, "slab_gap_eV": 3.968}, "structure_from_the_learned_potentials": {"cell_angstrom": [10.5, 10.5, 29.0], "elements": "O Si Si Si O O O Si O O O O O O O Si O O Si Si O O Si O O Si O O Si O Si O Si O Si O O O Si O O O O O Si Si O O O Si O O O O Si O O Si O O O O O Si O Si O Si Si Si O O O O Hf O O O Hf Hf O Hf O Hf Hf O O Hf O O O O Hf O O O O Hf Hf O O O Hf O O Hf O O O O Hf O Hf Hf O O Hf Hf Hf O O O O O O O O O Hf O O Hf Hf Hf Hf O O O O Hf O O O O O O O O O W W O O O O W O W O O", "tags": "0001010110010101001110110111000101111000000100001001010101111010110001011212121111122222121211121222222211212221121212112122121111212212112221111111111111111111", "positions_angstrom": [[7.743, 0.365, 5.778], [9.655, 6.299, 8.397], [7.18, 1.645, 6.653], [9.426, 8.139, 10.868], [1.966, 5.513, 5.98], [2.595, 3.746, 9.945], [10.245, 7.582, 7.612], [2.364, 9.057, 10.475], [1.548, 10.33, 11.119], [6.762, 8.245, 5.583], [7.498, 1.3, 8.231], [8.572, 0.369, 12.56], [8.402, 5.485, 7.746], [4.116, 9.048, 13.99], [0.429, 5.288, 8.318], [5.52, 9.859, 14.205], [3.124, 0.401, 7.004], [3.268, 7.054, 7.742], [1.367, 2.183, 13.837], [2.433, 4.081, 11.521], [7.17, 3.542, 14.544], [9.973, 4.476, 6.026], [4.965, 5.829, 11.474], [4.972, 7.077, 12.476], [5.882, 6.712, 7.571], [1.286, 6.835, 11.886], [9.923, 9.537, 10.075], [7.136, 10.399, 10.349], [1.796, 0.036, 7.874], [5.55, 1.588, 6.454], [4.544, 6.226, 8.329], [1.777, 7.535, 10.494], [3.195, 3.532, 8.421], [9.219, 6.899, 9.833], [9.352, 1.729, 12.233], [6.077, 10.132, 12.693], [6.641, 8.942, 14.873], [1.057, 1.199, 8.769], [6.973, 10.341, 8.78], [4.412, 6.795, 5.444], [4.245, 4.676, 7.946], [9.366, 8.758, 5.592], [4.045, 2.17, 8.529], [3.841, 4.779, 11.935], [7.913, 9.271, 6.172], [8.308, 4.665, 6.349], [7.144, 5.593, 5.545], [2.264, 9.379, 8.92], [2.153, 2.831, 12.542], [2.872, 6.86, 6.164], [5.365, 10.351, 8.422], [4.81, 6.297, 9.936], [7.734, 9.245, 7.821], [3.72, 9.002, 11.333], [6.051, 6.814, 5.959], [10.112, 1.635, 10.824], [7.751, 3.126, 6.323], [7.424, 9.937, 11.862], [0.969, 4.96, 17.562], [6.379, 5.073, 11.867], [2.373, 7.358, 12.979], [1.903, 3.441, 7.409], [10.348, 7.545, 12.079], [0.908, 4.65, 6.886], [1.275, 5.221, 11.756], [3.781, 8.142, 12.726], [0.64, 10.018, 6.903], [0.274, 8.526, 6.412], [4.538, 0.976, 7.571], [0.388, 0.418, 10.129], [1.712, 7.989, 5.774], [8.036, 8.453, 11.656], [7.077, 4.343, 17.039], [2.306, 5.878, 21.735], [7.617, 0.793, 18.339], [10.279, 2.383, 21.528], [7.93, 1.266, 16.099], [2.307, 9.378, 21.738], [5.326, 3.896, 18.033], [7.418, 6.227, 18.567], [1.916, 8.013, 15.68], [10.464, 5.912, 19.296], [10.285, 2.255, 13.415], [3.773, 9.377, 23.135], [6.437, 0.634, 22.033], [7.552, 2.385, 21.736], [5.025, 5.883, 21.551], [6.437, 7.632, 22.034], [1.712, 3.093, 15.176], [5.068, 0.631, 23.508], [3.411, 4.576, 18.587], [7.883, 4.134, 23.552], [9.817, 9.172, 19.409], [6.056, 4.484, 19.773], [0.78, 4.082, 19.955], [7.55, 9.384, 21.738], [7.852, 6.955, 16.819], [3.773, 2.377, 23.135], [9.03, 2.382, 23.116], [10.322, 7.632, 23.483], [7.881, 0.635, 23.551], [10.278, 5.881, 21.528], [3.772, 5.877, 23.133], [5.024, 9.383, 21.552], [8.405, 9.496, 17.923], [0.008, 2.243, 19.412], [2.625, 7.627, 23.551], [8.875, 2.518, 18.079], [2.625, 4.127, 23.551], [5.068, 7.629, 23.508], [1.193, 0.627, 22.016], [1.294, 2.449, 17.777], [4.353, 6.173, 19.543], [1.193, 4.127, 22.013], [6.523, 0.375, 19.956], [2.624, 0.627, 23.556], [4.559, 0.757, 16.984], [9.03, 5.881, 23.116], [1.107, 9.814, 15.765], [2.819, 10.237, 16.927], [10.323, 4.129, 23.484], [8.854, 4.943, 18.96], [10.32, 0.632, 23.484], [5.068, 4.131, 23.509], [6.16, 7.484, 19.864], [5.026, 2.384, 21.552], [5.391, 6.034, 17.886], [8.88, 7.415, 19.554], [2.274, 9.632, 18.875], [1.215, 0.594, 19.9], [2.307, 2.376, 21.737], [8.12, 8.711, 16.108], [1.192, 7.628, 22.013], [9.028, 9.382, 23.116], [5.332, 9.355, 19.425], [7.552, 5.883, 21.736], [5.944, 9.874, 17.558], [5.127, 0.634, 15.101], [7.883, 7.632, 23.55], [6.437, 4.133, 22.034], [10.278, 9.382, 21.528], [1.02, 7.907, 19.837], [9.812, 9.207, 15.264], [0.079, 6.065, 14.824], [0.023, 7.107, 17.465], [3.876, 2.808, 16.818], [8.212, 2.882, 11.951], [0.54, 9.727, 17.788], [2.666, 5.352, 15.952], [6.761, 3.532, 12.822], [2.234, 3.701, 16.848], [6.006, 2.015, 17.882], [1.616, 0.679, 14.351], [3.631, 8.049, 19.19], [9.162, 0.645, 19.678], [1.088, 6.449, 16.139], [5.47, 2.462, 12.626], [8.213, 3.039, 16.363], [9.661, 3.632, 15.716], [3.922, 0.249, 19.082]]}, "structure_after_r2SCAN": {"cell_angstrom": [10.5, 10.5, 29.0], "elements": "O Si Si Si O O O Si O O O O O O O Si O O Si Si O O Si O O Si O O Si O Si O Si O Si O O O Si O O O O O Si Si O O O Si O O O O Si O O Si O O O O O Si O Si O Si Si Si O O O O Hf O O O Hf Hf O Hf O Hf Hf O O Hf O O O O Hf O O O O Hf Hf O O O Hf O O Hf O O O O Hf O Hf Hf O O Hf Hf Hf O O O O O O O O O Hf O O Hf Hf Hf Hf O O O O Hf O O O O O O O O O W W O O O O W O W O O", "tags": "0001010110010101001110110111000101111000000100001001010101111010110001011212121111122222121211121222222211212221121212112122121111212212112221111111111111111111", "positions_angstrom": [[7.743, 0.365, 5.778], [9.655, 6.299, 8.397], [7.18, 1.645, 6.653], [9.45, 8.163, 10.866], [1.966, 5.513, 5.98], [2.619, 3.818, 9.927], [10.245, 7.582, 7.612], [2.401, 9.102, 10.483], [1.566, 10.361, 11.121], [6.762, 8.245, 5.583], [7.498, 1.3, 8.231], [8.603, 0.439, 12.569], [8.402, 5.485, 7.746], [4.227, 9.164, 13.974], [0.429, 5.288, 8.318], [5.596, 10.039, 14.146], [3.124, 0.401, 7.004], [3.268, 7.054, 7.742], [1.532, 2.329, 13.808], [2.504, 4.186, 11.496], [7.058, 3.704, 14.546], [9.973, 4.476, 6.026], [5.033, 5.924, 11.461], [5.04, 7.173, 12.456], [5.882, 6.712, 7.571], [1.347, 6.912, 11.914], [9.946, 9.551, 10.063], [7.205, 10.431, 10.327], [1.796, 0.036, 7.874], [5.55, 1.588, 6.454], [4.544, 6.226, 8.329], [1.843, 7.572, 10.507], [3.195, 3.532, 8.421], [9.235, 6.912, 9.834], [9.444, 1.774, 12.273], [6.09, 10.242, 12.598], [6.795, 9.227, 14.804], [1.057, 1.199, 8.769], [6.973, 10.341, 8.78], [4.412, 6.795, 5.444], [4.245, 4.676, 7.946], [9.366, 8.758, 5.592], [4.045, 2.17, 8.529], [3.913, 4.868, 11.915], [7.913, 9.271, 6.172], [8.308, 4.665, 6.349], [7.144, 5.593, 5.545], [2.264, 9.379, 8.92], [2.26, 2.92, 12.474], [2.872, 6.86, 6.164], [5.365, 10.351, 8.422], [4.833, 6.361, 9.919], [7.734, 9.245, 7.821], [3.77, 9.086, 11.317], [6.051, 6.814, 5.959], [10.132, 1.656, 10.828], [7.751, 3.126, 6.323], [7.473, 9.998, 11.853], [1.209, 5.275, 17.38], [6.457, 5.17, 11.812], [2.451, 7.46, 12.98], [1.903, 3.441, 7.409], [10.397, 7.602, 12.067], [0.908, 4.65, 6.886], [1.34, 5.3, 11.778], [3.861, 8.249, 12.724], [0.64, 10.018, 6.903], [0.274, 8.526, 6.412], [4.538, 0.976, 7.571], [0.396, 0.432, 10.136], [1.712, 7.989, 5.774], [8.073, 8.505, 11.661], [7.414, 4.831, 16.898], [2.671, 6.401, 21.66], [7.965, 1.327, 18.319], [10.644, 2.906, 21.453], [8.168, 1.576, 16.052], [2.672, 9.902, 21.663], [5.631, 4.415, 17.886], [7.769, 6.717, 18.497], [2.176, 8.349, 15.592], [10.803, 6.38, 19.229], [10.448, 2.228, 13.42], [4.137, 9.9, 23.06], [6.802, 1.158, 21.958], [7.917, 2.909, 21.661], [5.389, 6.407, 21.476], [6.802, 8.155, 21.959], [1.858, 3.347, 15.081], [5.432, 1.154, 23.433], [3.741, 5.098, 18.463], [8.248, 4.658, 23.477], [10.126, 9.67, 19.399], [6.368, 4.996, 19.646], [1.163, 4.586, 19.871], [7.914, 9.907, 21.663], [8.169, 7.576, 16.808], [4.137, 2.9, 23.06], [9.394, 2.906, 23.041], [10.686, 8.156, 23.408], [8.246, 1.158, 23.476], [10.643, 6.405, 21.453], [4.136, 6.401, 23.058], [5.389, 9.906, 21.477], [8.687, 10.007, 17.988], [0.351, 2.76, 19.332], [2.989, 8.15, 23.477], [9.244, 3.012, 17.886], [2.989, 4.651, 23.476], [5.433, 8.152, 23.434], [1.558, 1.151, 21.941], [1.659, 2.822, 17.715], [4.71, 6.648, 19.458], [1.557, 4.651, 21.938], [6.835, 0.903, 19.881], [2.989, 1.15, 23.481], [4.849, 1.193, 16.888], [9.394, 6.405, 23.041], [1.356, 10.125, 15.792], [3.122, 10.627, 16.89], [10.688, 4.652, 23.409], [9.2, 5.404, 18.897], [10.685, 1.155, 23.409], [5.433, 4.654, 23.434], [6.527, 7.986, 19.782], [5.39, 2.908, 21.477], [5.74, 6.546, 17.787], [9.243, 7.882, 19.497], [2.609, 10.111, 18.851], [1.575, 1.122, 19.831], [2.672, 2.899, 21.662], [8.244, 9.357, 16.122], [1.557, 8.152, 21.938], [9.393, 9.905, 23.041], [5.692, 9.843, 19.342], [7.916, 6.406, 21.662], [6.296, 10.345, 17.441], [5.234, 0.865, 14.984], [8.247, 8.155, 23.475], [6.802, 4.656, 21.959], [10.642, 9.905, 21.453], [1.364, 8.409, 19.777], [10.009, 9.682, 15.322], [0.231, 6.458, 14.744], [0.386, 7.48, 17.406], [4.187, 3.258, 16.664], [8.372, 3.01, 12.076], [0.845, 10.151, 17.796], [2.877, 5.668, 15.728], [6.831, 3.64, 12.79], [2.493, 4.049, 16.674], [6.355, 2.53, 17.713], [1.939, 0.89, 14.347], [3.998, 8.545, 19.157], [9.513, 1.209, 19.639], [1.319, 6.791, 16.009], [5.602, 2.525, 12.483], [8.398, 3.402, 16.229], [9.717, 3.978, 15.339], [4.285, 0.729, 18.97]]}, "run_times": ["melt and quench of 2 cells with the learned potential PET-MAD, 64 runs (160 atoms): 2,167 to 4,503 s each on 4 vCPUs (AMD EPYC, Intel Xeon).", "r²SCAN relaxation, 128 runs (160 atoms): 120 to 863 s each on 16 vCPUs (AMD EPYC, Intel Xeon).", "HSE06 single point, 4 runs (160 atoms): 440 to 1,287 s each on 16 vCPUs (AMD EPYC, Intel Xeon)."]}